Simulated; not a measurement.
{"formula": "MoCrAs2", "space_group": "Imm2", "property": "electric field gradients and quadrupole couplings", "method": {"name": "r²SCAN", "program": "dft", "known_error": "In our tests on 74 crystals, none a known magnet or with a U, 83 quadrupole couplings lay typically 10% from the measured ones, but small ones can be far off, and in four salts with nearly degenerate d orbitals Fe's Mössbauer splittings were mostly 1.6 to 3 times too large."}, "notes": ["The gradients are for atoms at rest. Vzz is the tensor's principal value of largest size. A coupling is the size of eQVzz/h, for the isotope's tabulated quadrupole moment Q (Stone, IAEA, INDC(NDS)-0833, 2021). A site's number counts its element's sites in the structure's order.", "The gradients are those of the magnetic state, whose order, uneven filling of the orbitals or slight distortion can give a site a gradient or an asymmetry that the structure's symmetry forbids. Where it makes a site's atoms differ, the largest is given. An NQR line leaves out the hyperfine field of that order, which would split it.", "The remaining notes are on the crystal's structure and ground state.", "r²SCAN puts the magnetic metals Cr, Fe and Co too low in energy beside many of their compounds, so one that has been made can seem unstable, most of all where that element is among its competing phases.", "r²SCAN can give a metal moments that are too large, or that the real one lacks, and can choose the wrong order."], "caution": "Some of these results are doubtful; see the notes after them.", "structure": {"cell": {"a": 3.329, "b": 3.377, "c": 11.269}, "sites": [["Mo", "2a", 0, 0, 0], ["Cr", "2b", 0, 0.5, 0.2403], ["As", "2a", 0, 0, 0.4092], ["As", "2b", 0, 0.5, 0.6689]], "relaxed_in": "r²SCAN", "starting_structure": "a calculated one from the Alexandria database"}, "values": {"sites": {"Mo": {"Vzz_1e21_V_per_m2": -1.9, "asymmetry": 0.82, "isotope": "95Mo", "quadrupole_coupling_size_MHz": 1.01, "highest_NQR_line_MHz": 0.276}, "Cr": {"Vzz_1e21_V_per_m2": -1.12, "asymmetry": 0.81, "isotope": "53Cr", "quadrupole_coupling_size_MHz": 4.05, "highest_NQR_line_MHz": 2.24}, "As1": {"Vzz_1e21_V_per_m2": -3.22, "asymmetry": 0.03, "Vzz_axis": "along b", "isotope": "75As", "quadrupole_coupling_size_MHz": 24.2, "highest_NQR_line_MHz": 12.1}, "As2": {"Vzz_1e21_V_per_m2": 3.93, "asymmetry": 0.06, "Vzz_axis": "along c", "isotope": "75As", "quadrupole_coupling_size_MHz": 29.6, "highest_NQR_line_MHz": 14.8}}}, "ground_state": {"method": "r²SCAN", "program": "dft", "energy_above_hull_meV_per_atom": 146, "magnetic_order": "antiferromagnetic"}, "notes_on_the_results": {"notes": ["By Löwdin's projections, As1's p orbital along the axis of Vzz holds 1.22 electrons, and the two across it 1.18 each on average; As2's p orbital along the axis of Vzz holds 1.14 electrons, and the two across it 1.23 each on average. These counts move charge from anions to cations, so they compare only between sites with like neighbours, and to about 0.03 electron. In our tests an imbalance of under 0.2 electron followed the gradient poorly.", "At Mo and Cr, a coarser mesh of k-points may change the gradient by up to a quarter, or by 0.04 × 10²¹ V/m² where it is small.", "Where the asymmetry is near 1, Vzz's sign and axis say little.", "The remaining notes are on the crystal's structure and ground state.", "Another structure of this formula, one from the Materials Project in space group Pmc2_1, lies 56 meV per atom below the crystal."]}, "run_times": {"this_property": ["r²SCAN single point with electric field gradients, 2 runs (8 atoms, spin-polarised): 1.9 min (1,456 k-points) and 4.0 min (3,060 k-points) on 16 vCPUs (Intel Xeon).", "r²SCAN single point (8 atoms, 726 k-points, spin-polarised): 29 s on 16 vCPUs (AMD EPYC).", "Together these used 1.7 vCPU-hours."]}}